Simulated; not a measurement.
{"formula": "ZrNb2Sn", "space_group": "Cmcm", "property": "orbital make-up of the electronic states", "method": {"name": "r²SCAN, with Löwdin's projections of the states", "program": "our DFT code", "known_error": "In our tests on 61 crystals, our DFT code and VASP agreed within 0.05 eV on a centre and 1 point on a share nine times in ten, but another choice of orbitals often changes a share by 10 to 60% of itself, and typically moves a centre by 0.1 eV, or by 0.3 for an early metal's d and 0.7 for a metal's p."}, "notes": ["Our DFT code projects the states on free atoms' orbitals, made orthogonal by Löwdin's method, and our own script averages over energy, so counts and shares are approximate.", "A shell's centre is the mean energy of the middle 80% of its filled states, over all its element's atoms, and its marks are the means around their 10% and 90% points. Its count includes its share of the bonds, so a formally empty shell has one too.", "Energies are from the Fermi level, and states are counted down to −17 eV. A shell may have gaps between its marks, so its centre is a mean and needn't be a level. Weight in a distant band can pull a mark far out, and the centre too.", "Densities of states are of both spins, and are converged to about 5%, except beside narrow peaks and in dips. Those at the Fermi level are averaged over about 0.1 eV, so beside a steep edge they take in its tail.", "The rest of the states lies in shells that aren't named, such as most elements' outer s, or in no orbital, as between the atoms. Most metals' empty p shells aren't projected on, so their neighbours' counts and shares take in part of that weight.", "These states are calculated without spin–orbit coupling, which would split Sn 5p."], "structure": {"cell": {"a": 4.212, "b": 20.658, "c": 3.779}, "sites": [["Zr", "4c", 0, 0.1957, 0.25], ["Nb", "4c", 0, 0.5558, 0.25], ["Nb", "4c", 0, 0.9421, 0.25], ["Sn", "4c", 0, 0.3389, 0.25]], "relaxed_in": "r²SCAN", "starting_structure": "a calculated one from the Alexandria database"}, "values": {"filled_shells": {"Zr 4d": {"electrons_per_atom": 3.1, "centre_eV": -1.68, "lower_mark_eV": -4.9, "upper_mark_eV": -0.3}, "Nb 4d": {"electrons_per_atom": 4.2, "centre_eV": -1.81, "lower_mark_eV": -3.5, "upper_mark_eV": -0.4}, "Sn 5s": {"electrons_per_atom": 1.3, "centre_eV": -8.09, "lower_mark_eV": -8.9, "upper_mark_eV": -5.3}, "Sn 5p": {"electrons_per_atom": 3.0, "centre_eV": -2.8, "lower_mark_eV": -4.5, "upper_mark_eV": -1.2}}, "states_at_the_fermi_level_per_eV_per_atom": 0.8, "mean_states_per_eV_per_atom_in_ranges_from_the_fermi_level": {"−1.5 to 0 eV": 1.0, "−0.3 to 0 eV": 0.86, "0 to 0.3 eV": 0.71, "0 to 1.5 eV": 0.62}, "shares_at_the_fermi_level_percent": {"Nb 4d": 58, "Zr 4d": 26, "Sn 5p": 4, "the rest": 11}, "states_at_the_fermi_level_per_eV_per_atom_of_its_element": {"Zr 4d": 0.84, "Nb 4d": 0.93, "Sn 5s": 0.01, "Sn 5p": 0.14}}, "ground_state": {"method": "r²SCAN", "program": "our DFT code", "energy_above_hull_meV_per_atom": 50, "magnetic_order": "none"}, "notes_on_the_results": {"notes": ["Within 1.5 eV of the Fermi level the density of states, per eV and atom and averaged over about 0.1 eV, is highest (1.59) at −1.40 eV. It stays above half of that from −2.83 to −1.18 eV, which reaches beyond those 1.5 eV. Within 1.5 eV of the Fermi level it is lowest (0.46) at +0.55 eV."]}, "run_times": {"this_property": ["Our DFT code, r²SCAN single point with density of states (8 atoms, 9×9×9 k-mesh, 4,352-point k-mesh for the density of states): 23 s on 16 vCPUs (AMD EPYC)."]}}